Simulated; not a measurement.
{"formula": "SrCrO4", "space_group": "P2_1/c", "property": "relaxed structure and ground state", "method": {"name": "PBE+D3", "program": "dft", "in_general": "The crystal is relaxed with density functional theory in a plane-wave PAW code, using PBE+D3, with spin. That is PBE, a GGA functional, with the D3(BJ) correction for dispersion forces. DFT starts from a learned potential's guess (PET-MAD or PET-OMat) where that lies near the starting structure, and from the starting structure too where the guess goes far. A few collinear magnetic orders are tried wherever a moment survives, and the relaxation keeps the starting symmetry unless such an order lowers it. All this is at 0 K, for perfectly ordered crystals, without zero-point energy, spin–orbit coupling or a Hubbard U."}, "structure": {"cell": {"a": 6.756, "b": 7.42, "c": 8.621, "beta": 126.52}, "sites": [["Sr", "4e", 0.1719, 0.1573, 0.2724], ["Cr", "4e", 0.3126, 0.6642, 0.1979], ["O", "4e", 0.122, 0.6609, 0.6195], ["O", "4e", 0.1981, 0.5042, 0.2571], ["O", "4e", 0.332, 0.5995, 0.025], ["O", "4e", 0.4054, 0.2184, 0.1194]], "relaxed_in": "PBE+D3", "starting_structure": "a measured one from the Crystallography Open Database", "before_relaxation": {"space_group": "P2_1/c", "cell": {"a": 6.741, "b": 7.375, "c": 8.591, "beta": 126.77}, "sites": [["Sr", "4e", 0.1699, 0.159, 0.2719], ["Cr", "4e", 0.3108, 0.6649, 0.1977], ["O", "4e", 0.1177, 0.6627, 0.6201], ["O", "4e", 0.2022, 0.5055, 0.2584], ["O", "4e", 0.3275, 0.6012, 0.0256], ["O", "4e", 0.4105, 0.2179, 0.1224]]}}, "values": {"volume_Å3_per_atom": 14.47, "density_g_per_cm3": 3.89, "formation_energy_eV_per_atom": -2.453, "band_gap_eV": 2.76, "least_direct_gap_eV": 2.79, "magnetic_order": "none"}, "measured": ["Measured at an unlisted temperature: a = 6.741 Å, b = 7.375 Å, c = 8.591 Å and β = 126.77° (Effenberger and Pertlik, Zeitschrift für Kristallographie, 1986; COD 9014695). The relaxed volume is 1.5% larger. In the measured cell, the relaxed fractional coordinates put every atom within 0.04 Å of its measured place."], "notes_on_the_results": {"notes": ["Relaxed SrCrO₄: space group P2_1/c, 24 atoms in the primitive cell, 14.47 Å³ per atom, 3.89 g/cm³", "Neighbours: Sr has 9 O at 2.58 to 2.97 Å [1 more O at 3.32 Å]. Cr has 4 O (2 at 1.64, 1 at 1.65 and 1 at 1.66 Å) [CrO₄ tetrahedron, angles 106 to 112°]. O1 has 1 Cr at 1.66 Å and 3 Sr (1 at 2.63, 1 at 2.72 and 1 at 2.97 Å). O2 has 1 Cr at 1.65 Å and 2 Sr at 2.59 and 2.62 Å. O3 has 1 Cr at 1.64 Å and 2 Sr at 2.60 and 2.74 Å. O4 has 1 Cr at 1.64 Å and 2 Sr at 2.58 and 2.63 Å. The shortest Sr–Cr distance is 3.34 Å.", "Formation energy: −2.453 eV per atom, from fcc Sr (space group Fm-3m), antiferromagnetic bcc Cr (space group Im-3m) and O₂ molecules.", "Magnetism: no moments survive from a start with parallel spins.", "Band gap (PBE+D3): 2.76 eV, indirect, from the zone-boundary point k = (0.5, 0, 0) to a point near k = (0.1, 0.17, 0.13). The least direct gap is 2.79 eV, at a point near k = (0.43, 0.06, 0.13). Here k is in the reciprocal axes of the conventional cell."]}, "run_times": {"this_calculation": ["The learned potential PET-OMat, first guess at the structure, which DFT may not use (24 atoms): 11 s on 4 vCPUs (AMD EPYC).", "PBE+D3 single point (24 atoms, 36 k-points, spin-polarised): 16 s on 4 vCPUs (AMD EPYC).", "PBE+D3 single point (24 atoms, 120 k-points): 7 s on 16 vCPUs (AMD EPYC).", "PBE+D3 relaxation (24 atoms, 36 k-points, 5 steps): 7 s on 16 vCPUs (AMD EPYC).", "PBE+D3 single point with band energies, 2 runs (24 atoms, 36 k-points): 7 s (bands at 46 k-points) and 11 s (bands at 90 k-points) on 16 vCPUs (AMD EPYC).", "PBE+D3 single point with band energies (24 atoms, 36 k-points, bands at 8 k-points): 29 s on 4 vCPUs (Intel Xeon).", "s-dftd3, D3 dispersion energies at several volumes (24 atoms): 1 s on 4 vCPUs (AMD EPYC).", "Together these used 12 vCPU-minutes."]}}